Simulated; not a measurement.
{"formula": "Y2Ni2Si", "space_group": "C2/c", "property": "Bader charges", "method": {"name": "r²SCAN, with Bader's analysis of the density", "program": "our DFT code", "known_error": "In our tests on over 100 crystals, our DFT code's and VASP's mean charges of an element differed by 0.01 e in the median, and by about 0.3 e at most, in perchlorates, where our DFT code's match a calculation with all the electrons."}, "notes": ["A Bader charge is not an oxidation state: in a salt it's usually smaller, and in an alloy it also counts how the atoms share the space.", "Our own script averages the atoms' charges, and gives any maximum of the density on a bond between two like atoms of a non-metal or metalloid to those atoms.", "Electrons between the atoms, as in an electride, count as an atom's unless the density has a maximum there."], "caution": "The crystal's structure or ground state is in some doubt; see the notes after the results.", "structure": {"cell": {"a": 9.042, "b": 5.345, "c": 7.532, "beta": 102.85}, "sites": [["Y", "8f", 0.1516, 0.1308, 0.152], ["Ni", "8f", 0.1275, 0.372, 0.4999], ["Si", "4e", 0, 0.6304, 0.25]], "relaxed_in": "r²SCAN", "starting_structure": "a calculated one from the Alexandria database"}, "values": {"mean_charges_e": {"Y": 1.55, "Ni": -1.09, "Si": -0.92}, "mean_basin_volumes_Å3": {"Y": 15.6, "Ni": 18.1, "Si": 21.2}}, "ground_state": {"method": "r²SCAN", "program": "our DFT code", "energy_above_hull_meV_per_atom": 20, "magnetic_order": "none"}, "notes_on_the_results": {"notes": ["The remaining notes are on the crystal's structure and ground state.", "Another structure of this formula, one built by analogy with a form of Y₂Ni₂Sn, in space group Immm, lies 11 meV per atom below the crystal."]}, "run_times": {"this_property": ["Our DFT code, r²SCAN single point with Bader charges (10 atoms, 540 k-points): 13 s on 16 vCPUs (AMD EPYC)."]}}